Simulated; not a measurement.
{"formula": "La3AlSe6", "space_group": "Cmc2_1", "property": "effective masses", "method": {"name": "r²SCAN+rVV10 without spin–orbit coupling or phonons, as the bare bands' conductivity masses, averaged over each edge's carriers at 300 K", "program": "The DFT code and BoltzTraP2 26.3.1", "known_error": "In our tests against HSE06 with spin–orbit coupling, r²SCAN's mean masses were 8% off for the electrons of 12 semiconductors and 13% off for the holes of nine, which were mostly too light."}, "notes": ["A carrier's mass is the harmonic mean over directions.", "The distance to the next band is the least at one k-point, among the states within 0.1 eV of the edge.", "Coordinates of k are in the reciprocal axes of the conventional cell.", "The remaining notes are on the crystal's structure and ground state.", "The gap in r²SCAN+rVV10 is typically 20 to 30% too narrow, by our tests."], "values": {"electron_mass_mₑ": 0.96, "electron_masses_by_direction_mₑ": {"along a": 0.44, "along b": 1.8, "along c": 3.5}, "electron_density_of_states_mass_mₑ": 1.5, "effective_density_of_conduction_states_at_300_K_per_cm3": 4.7e+19, "conduction_bottom_at": "zone-boundary point k = (0, 1, 0)", "distance_to_the_next_conduction_band_eV": 0.43, "hole_mass_mₑ": 1.4, "hole_masses_by_direction_mₑ": {"along c": 0.56, "along b": 5.5, "along a": 6.0}, "hole_density_of_states_mass_mₑ": 2.1, "effective_density_of_valence_states_at_300_K_per_cm3": 7.6e+19, "valence_top_at": "zone-boundary point k = (0, 1, 0)", "distance_to_the_next_valence_band_eV": 0.05}, "structure": {"cell": {"a": 11.627, "b": 14.387, "c": 6.975}, "sites": [["La", "4a", 0, 0.1023, 0], ["La", "8b", 0.1838, 0.3998, 0.0842], ["Al", "4a", 0, 0.3016, 0.6285], ["Se", "4a", 0, 0.2821, 0.2888], ["Se", "4a", 0, 0.4577, 0.7604], ["Se", "8b", 0.1613, 0.0272, 0.2925], ["Se", "8b", 0.163, 0.2379, 0.79]], "relaxed_in": "r²SCAN+rVV10", "starting_structure": "a calculated one from the Alexandria database"}, "ground_state": {"method": "r²SCAN+rVV10", "program": "dft", "energy_above_hull_meV_per_atom": 24, "magnetic_order": "none"}, "run_times": {"this_property": ["r²SCAN+rVV10 single point with band energies, 6 runs (20 atoms, 16 k-points): from 22 s (bands at 24 k-points) to 2.2 min (bands at 248 k-points) on 16 vCPUs (AMD EPYC), summing to 8.8 min.", "BoltzTraP2, band interpolation and Boltzmann transport (20 atoms, 9 bands, 488 irreducible k-points): 9 s on 4 vCPUs (AMD EPYC).", "Together these used 2.4 vCPU-hours."]}}